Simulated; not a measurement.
{"formula": "RbUI2Br8", "space_group": "P-1", "property": "electric field gradients and quadrupole couplings", "method": {"name": "r²SCAN+rVV10", "program": "dft", "known_error": "In our tests on 74 crystals, none a known magnet or with a U, 83 quadrupole couplings lay typically 10% from the measured ones, but small ones can be far off, and in four salts with nearly degenerate d orbitals Fe's Mössbauer splittings were mostly 1.6 to 3 times too large."}, "notes": ["The gradients are for atoms at rest. Vzz is the tensor's principal value of largest size. A coupling is the size of eQVzz/h, for the isotope's tabulated quadrupole moment Q (Stone, IAEA, INDC(NDS)-0833, 2021). A site's number counts its element's sites in the structure's order.", "Spin–orbit coupling is left out, which can move the gradients at and beside U and I. In our tests it moved some heavy elements' by next to nothing, and Bi's in Bi₂Se₃ by over half.", "The gradients are those of the magnetic state, whose order, uneven filling of the orbitals or slight distortion can give a site a gradient or an asymmetry that the structure's symmetry forbids. Where it makes a site's atoms differ, the largest is given. An NQR line leaves out the hyperfine field of that order, which would split it.", "The remaining notes are on the crystal's structure and ground state.", "A partly filled 5f shell has several states in r²SCAN, and a calculation can end in one that is up to 0.1 eV per atom above the lowest, with another gap and another ranking of the magnetic orders.", "The ground state's moments on uranium are the spins alone, without the orbital moments that spin–orbit coupling brings. The real moments on uranium, and their order, may be quite different, or they may vanish.", "r²SCAN puts the filled 5f levels of uranium too high and the empty ones too low, so the real gap may be much wider than r²SCAN's, as it was by 1.5 to 2 eV in our tests of three dioxides.", "With spin–orbit coupling a gap in r²SCAN+rVV10 is usually too narrow, so it needn't be nearer the real one than the gap without.", "r²SCAN+rVV10 can choose the wrong magnetic order, or give one to a crystal that really has none."], "caution": "Some of these results are doubtful; see the notes after them.", "structure": {"cell": {"a": 7.484, "b": 7.633, "c": 8.902, "alpha": 100.28, "beta": 88.7, "gamma": 117.26}, "sites": [["Rb", "1a", 0, 0, 0], ["U", "1b", 0, 0, 0.5], ["I", "2i", 0.6686, 0.4708, 0.8064], ["Br", "2i", 0.2066, 0.8717, 0.6513], ["Br", "2i", -0.0964, 0.6856, 0.2741], ["Br", "2i", 0.339, 0.2166, 0.3584], ["Br", "2i", 0.3636, 0.7802, 1.0282]], "relaxed_in": "r²SCAN+rVV10", "starting_structure": "a calculated one from the Alexandria database"}, "values": {"sites": {"Rb": {"Vzz_1e21_V_per_m2": 1.94, "asymmetry": 0.34, "isotope": "87Rb", "quadrupole_coupling_size_MHz": 6.25, "highest_NQR_line_MHz": 3.18}, "U": {"Vzz_1e21_V_per_m2": null}, "I": {"Vzz_1e21_V_per_m2": 162, "asymmetry": 0.06, "isotope": "127I", "quadrupole_coupling_size_MHz": 2698, "highest_NQR_line_MHz": 809}, "Br1": {"Vzz_1e21_V_per_m2": 9.99, "asymmetry": 0.48, "Vzz_axis": "towards a neighbouring U", "isotope": "79Br", "quadrupole_coupling_size_MHz": 74.6, "highest_NQR_line_MHz": 38.7}, "Br2": {"Vzz_1e21_V_per_m2": 10.3, "asymmetry": 0.4, "Vzz_axis": "towards a neighbouring U", "isotope": "79Br", "quadrupole_coupling_size_MHz": 76.8, "highest_NQR_line_MHz": 39.4}, "Br3": {"Vzz_1e21_V_per_m2": 14.3, "asymmetry": 0.84, "Vzz_axis": "at 41° to its shortest bond (to U)", "isotope": "79Br", "quadrupole_coupling_size_MHz": 107, "highest_NQR_line_MHz": 59.2}, "Br4": {"Vzz_1e21_V_per_m2": 76.5, "asymmetry": 0.08, "Vzz_axis": "towards a neighbouring I", "isotope": "79Br", "quadrupole_coupling_size_MHz": 571, "highest_NQR_line_MHz": 286}}}, "ground_state": {"method": "r²SCAN+rVV10", "program": "dft", "energy_above_hull_meV_per_atom": 36, "magnetic_order": "antiferromagnetic"}, "notes_on_the_results": {"notes": ["In 10²¹ V/m², Vzz comes out as +11.7 (asymmetry 0.32) at U. That isn't given as a value, since the f shell may be partly filled, and this calculation can't be relied on for which of its orbitals are filled.", "By Löwdin's projections, Br2's p orbital along the axis of Vzz holds 1.65 electrons, and the two across it 1.79 each on average; Br3's p orbital along the axis of Vzz holds 1.65 electrons, and the two across it 1.79 each on average; Br4's p orbital along the axis of Vzz holds 1.29 electrons, and the two across it 1.96 each on average. These counts move charge from anions to cations, so they compare only between sites with like neighbours, and to about 0.03 electron. In our tests such counts followed large changes of a gradient, but not always those of about 10%.", "Where the asymmetry is near 1, Vzz's sign and axis say little.", "The remaining notes are on the crystal's structure and ground state.", "The crystal's relaxation moved far from the starting structure.", "The crystal's strongest bonds, judged by their lengths, formed layers before its relaxation, and now form a three-dimensional network.", "The spins lie 7.5 Å or more apart and hardly couple, so they would be paramagnetic at all but the lowest temperatures."]}, "run_times": {"this_property": ["r²SCAN+rVV10 single point with electric field gradients (24 atoms, 60 k-points, spin-polarised): 2.9 min on 16 vCPUs (Intel Xeon).", "r²SCAN+rVV10 single point (24 atoms, 60 k-points, spin-polarised): 2.7 min on 16 vCPUs (Intel Xeon).", "Together these used 90 vCPU-minutes."]}}